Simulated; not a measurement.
{"formula": "BaMg2Ti2O7", "space_group": "Imm2", "property": "refractive index and optical absorption", "method": {"name": "r²SCAN by independent particles, moved to HSE06's gap, without excitons, local fields, phonons or spin–orbit coupling", "program": "dft", "known_error": "In our tests on 54 crystals with direct gaps over 1.2 eV, it missed the refractive index measured below the gap by 3% on average, while Abbe numbers were about a quarter too high, and absorption near the edge was often only half the measured."}, "notes": ["The onsets share the error of HSE06's gap. In our tests on 25 oxides of early transition metals to which it gave 2 to 4 eV, HSE06 missed the measured gap, mostly an edge of absorption, by 0.4 eV on average, and was usually too wide.", "Coordinates of k are in the reciprocal axes of the conventional cell.", "The remaining notes are on the crystal's structure and ground state.", "The gap in r²SCAN is typically 20 to 30% too narrow, by our tests."], "structure": {"cell": {"a": 3.991, "b": 16.661, "c": 4.143}, "sites": [["Ba", "2a", 0, 0, 0], ["Mg", "4d", 0, 0.25, 0.4732], ["Ti", "4d", 0, 0.3839, 0.0185], ["O", "2b", 0, 0.5, 0.9703], ["O", "4d", 0, 0.1206, 0.473], ["O", "4d", 0, 0.2671, 0.9686], ["O", "4d", 0, 0.3793, 0.4537]], "relaxed_in": "r²SCAN", "starting_structure": "a calculated one from the Alexandria database"}, "values": {"refractive_index_at_long_wavelengths": 2.08, "electronic_permittivity": 4.32, "refractive_index_at_589_nm": 2.14, "refractive_index_at_589_nm_by_polarisation": {"along a": 2.18, "along b": 2.11, "along c": 2.13}, "birefringence_at_long_wavelengths": 0.051, "birefringence_at_589_nm": 0.067, "abbe_number": 25, "onset_of_direct_absorption_at_1_per_μm_eV": 4.55, "onset_above_band_gap_eV": 0.71, "onset_of_direct_absorption_at_10_per_μm_eV": 4.74, "direct_absorption_at_589_nm_per_μm": 0, "efficiency_of_an_ideal_solar_cell_0.5_μm_thick_by_direct_absorption_percent": 0.0}, "ground_state": {"method": "r²SCAN", "program": "dft", "energy_above_hull_meV_per_atom": 28, "magnetic_order": "none"}, "notes_on_the_results": {"notes": ["Every transition is moved up by 1.18 eV, which makes the least direct gap 4.54 eV, as in HSE06. The band gap in HSE06 is 3.84 eV, and without phonons nothing is absorbed between the two.", "The transition across r²SCAN's least direct gap, at a point near k = (0.06, 0, 0), is weak: its Kane energy 2|p|²/m is 0.12 eV, as a mean over polarisations (0.00 along a, 0.35 along b and 0.00 along c). The first transition at that point whose mean Kane energy is 1 eV or more lies 0.27 eV higher.", "Some polarisation reaches 1 per μm at 4.54 eV, and at 4.78 eV all of them do, a spread of 0.24 eV. By axis, it is first reached at 4.54 eV along a, 4.55 eV along b and 4.78 eV along c.", "Up to 12 eV, the mean ε₂, smoothed, has peaks of 6.7 at 5.8 eV, 4.0 at 7.9 eV and 4.2 at 9.3 eV."]}, "run_times": {"this_property": ["HSE06 single point with band energies (12 atoms, 64 k-points, bands at 4 k-points): 26 s on 16 vCPUs (AMD EPYC).", "r²SCAN single point with independent-particle optics, 2 runs (12 atoms, 147 k-points): 23 s (1 k-point for the optics, 34 empty bands) and 3.1 min (48 empty bands) on 4 vCPUs (AMD EPYC).", "Together these used 21 vCPU-minutes."]}}